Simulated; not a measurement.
{"formula": "FePd4Cu5", "space_group": "P4/mmm", "property": "Bader charges", "method": {"name": "r²SCAN, with Bader's analysis of the density", "program": "our DFT code", "known_error": "In our tests on over 100 crystals, our DFT code's and VASP's mean charges of an element differed by 0.01 e in the median, and by about 0.3 e at most, in perchlorates, where our DFT code's match a calculation with all the electrons."}, "notes": ["Sites are numbered by element in the order of the structure's list, and are given only where an element's atoms differ by 0.05 e or more.", "A Bader charge is not an oxidation state: in a salt it's usually smaller, and in an alloy it also counts how the atoms share the space.", "Our own script averages the atoms' charges, and gives any maximum of the density on a bond between two like atoms of a non-metal or metalloid to those atoms.", "Electrons between the atoms, as in an electride, count as an atom's unless the density has a maximum there.", "The remaining notes are on the crystal's structure and ground state.", "r²SCAN puts the magnetic metals Cr, Fe and Co too low in energy beside many of their compounds, so one that has been made can seem unstable, most of all where that element is among its competing phases.", "r²SCAN can give a metal moments that are too large, or that the real one lacks, and can choose the wrong order."], "caution": "The crystal's structure or ground state is in some doubt; see the notes after the results.", "values": {"mean_charges_e": {"Fe": 0.51, "Pd": -0.3, "Cu": 0.14}, "charges_of_unlike_sites_e": {"Pd1": -0.32, "Pd2": -0.27, "Cu1": 0.25, "Cu2": -0.03, "Cu3": 0.24}, "mean_basin_volumes_Å3": {"Fe": 11.1, "Pd": 15.7, "Cu": 11.2}}, "structure": {"cell": {"a": 3.006, "c": 14.351}, "sites": [["Fe", "1a", 0, 0, 0], ["Pd", "2g", 0, 0, 0.1914], ["Pd", "2g", 0, 0, 0.3972], ["Cu", "1d", 0.5, 0.5, 0.5], ["Cu", "2h", 0.5, 0.5, 0.0914], ["Cu", "2h", 0.5, 0.5, 0.2956]], "relaxed_in": "r²SCAN", "starting_structure": "a calculated one from the Alexandria database"}, "ground_state": {"method": "r²SCAN", "program": "our DFT code", "energy_above_hull_meV_per_atom": 71, "magnetic_order": "ferromagnetic", "kind_of_order_is_decided_in_this_method": false}, "notes_on_the_results": {"notes": ["The remaining notes are on the crystal's structure and ground state.", "The magnetic order is undecided, since the lowest states are too close to rank with confidence."]}, "run_times": {"this_property": ["Our DFT code, r²SCAN single point with Bader charges (10 atoms, 676 k-points, spin-polarised): 2.5 min on 4 vCPUs (Intel Xeon)."]}}